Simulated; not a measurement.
{"material": "amorphous SiO₂/largely crystalline HfO₂ with an oxide layer of 75% Be and 25% Y", "family": "dipole layers between amorphous silica and largely crystalline hafnia", "design": {"dopant": "Be", "codopant": "Y", "share": 25}, "added_cations_1e14_per_cm2": {"Be": 5.44, "Y": 1.81}, "method": "Learned potentials made this structure. NEP89 quenched the two films, and PET-MAD relaxed them, and then, with every mass set to 25 u, melted the middle of the stack at 5000 K, held it at 3200 K for 4.5 ps, cooled it to 1400 K in 9 ps and then to 100 K, and relaxed it. r²SCAN at 500 eV (PAW, Γ point, dipole correction) then relaxed it for up to 12 steps, towards 0.12 eV/Å. Atoms tagged 0 stayed where the potentials put them, and those tagged 2 moved as one body. The undoped stacks' and crystalline oxides' values were calculated beforehand in the DFT code, with the same PAW files. A threshold shift is the vacuum step of a blank, which is the same stack with a layer of HfO₂, less this stack's.", "check_against_measurements": "This method missed its check: for six elements, differences between mean shifts were 0.32 V off, where 0.25 was allowed and predicting no change gives 0.44. That supports a large change's direction, and not its size. The other quantities are unchecked. No measured shift was compared for Be. Measured with Y alone, in other stacks: −0.14 V for 0.1 nm of its oxide, and −0.22 V for 0.7 nm (Zheng et al., IEEE Transactions on Electron Devices, 2022).", "limits": "There is no silicon channel, gate metal or fixed charge, and the layer was put at the interface by hand. The potentials have no explicit long-range electrostatics. PET-MAD's energies favour large dipoles more than r²SCAN's do, so it probably exaggerates differences between layers. The slab's free faces can set its gap. The melt's height is fixed by an assumed volume for each oxide, which the added thickness mostly repeats.", "note": "This is one small glass. Its step scatters from glass to glass by 0.6 to 1.2 V, depending on the layer, so only the mean of many is a prediction. A state's shares are as the DFT code divides it among the atoms, and another division would give other shares.", "zero_of_the_shifts": "The blank only adds HfO₂ to HfO₂, which should shift nothing, yet its vacuum step lies 0.26 ± 0.05 V from that of the stack with no layer, for an unknown cause. So the zero of these shifts is unsure by about that much, and those from the blank were mostly more negative than the measured ones. This layer's mean shift is negative from the blank and positive from the stack with no layer, so the calculation doesn't show which way it moves a threshold.", "threshold_shift_of_all_cells_V": {"mean": -0.084, "standard_error": 0.073, "cells": 128, "mean_from_the_stack_with_no_layer": 0.18}, "r2SCAN": {"vacuum_step_hafnia_less_silica_eV": -2.485, "slab_gap_eV": 3.186, "highest_filled_state_shares": {"O": 0.94, "Si": 0.03, "Hf": 0.01, "Be": 0.02, "Y": 0.0}, "lowest_empty_state_shares": {"O": 0.44, "Si": 0.0, "Hf": 0.56, "Be": 0.0, "Y": 0.0}, "threshold_shift_V": 0.81, "largest_force_left_eV_per_angstrom": 0.111, "dopants": {"Be": {"effective_coordination_number": 3.4, "oxygen_bond_angstrom": 1.598, "share_of_its_oxygens_on_Si": 0.35, "share_of_its_oxygens_on_Hf": 0.71}, "Y": {"effective_coordination_number": 5.48, "oxygen_bond_angstrom": 2.271, "share_of_its_oxygens_on_Si": 0.08, "share_of_its_oxygens_on_Hf": 0.92}}, "Si_O_Si_bridges": 41, "oxygens_on_one_Si": 14, "O_O_bonds": 0}, "structure_from_the_learned_potentials": {"cell_angstrom": [10.5, 10.5, 28.0], "elements": "O O O Si O O O Si Si Si O O O O Si O O O O O O O O O O Si Si O O O Si Si O Si O O Si O O O Si Si Si O Si O O Si O O O O O O O O Si O Si O O Si Si O Si O Si Si O Si O O O Hf O O Hf O O Hf O O O Hf O O Hf Hf Hf O O Hf Hf O O O Hf Hf O O O O O O O Hf O Hf Hf Hf O O O O O O O Hf O O Hf O O Hf O Hf O O O Hf Hf O Hf O O O O O O O O Hf Hf O O O Be Be Be O O O Be O O Be O Be O Y Y", "tags": "10011101101011011000001010011010111000100000101001110010001011000011011122122111111212222111221121222212211112121222111122112111111121211222212111111111111111111", "positions_angstrom": [[7.298, 5.329, 14.717], [8.244, 7.063, 5.175], [1.873, 1.411, 6.994], [3.629, 1.978, 13.552], [8.962, 7.471, 11.193], [2.218, 6.34, 10.181], [1.326, 9.439, 7.263], [8.542, 4.811, 13.834], [9.847, 2.635, 9.647], [7.905, 9.722, 8.47], [7.303, 1.135, 12.199], [9.821, 8.393, 6.453], [4.239, 5.878, 11.602], [2.997, 0.589, 14.254], [4.308, 3.884, 6.383], [0.878, 8.534, 11.567], [5.571, 3.349, 10.276], [9.495, 9.501, 8.8], [7.973, 9.884, 5.259], [5.726, 4.216, 5.66], [7.394, 2.097, 5.527], [3.8, 10.243, 7.488], [9.187, 3.794, 17.241], [7.485, 3.846, 7.576], [7.635, 5.841, 9.633], [7.238, 3.66, 5.964], [0.405, 1.994, 6.743], [0.433, 2.804, 10.864], [8.628, 5.11, 12.223], [1.698, 5.361, 7.73], [2.817, 5.283, 11.211], [2.68, 9.256, 8.111], [3.026, 3.906, 10.371], [2.116, 9.596, 11.232], [8.806, 1.538, 10.181], [7.784, 0.582, 7.589], [1.443, 4.853, 6.199], [3.001, 4.612, 5.689], [4.589, 1.89, 12.316], [8.394, 4.509, 5.185], [8.338, 4.94, 8.434], [3.43, 1.327, 7.384], [1.965, 6.646, 8.669], [0.536, 7.417, 8.726], [5.362, 5.84, 12.749], [4.382, 4.26, 7.987], [9.35, 4.132, 9.409], [0.031, 8.687, 7.856], [7.431, 8.528, 7.432], [2.413, 9.587, 9.654], [4.785, 6.367, 14.138], [3.352, 9.345, 12.154], [0.649, 3.451, 6.106], [0.347, 5.81, 5.396], [7.242, 9.952, 9.933], [4.195, 2.248, 6.296], [9.213, 5.822, 5.711], [9.158, 5.789, 7.338], [7.926, 6.215, 11.215], [9.852, 1.128, 5.863], [1.491, 0.567, 11.488], [0.985, 1.932, 12.097], [8.248, 0.815, 6.036], [3.086, 7.684, 8.05], [8.273, 8.459, 6.016], [10.147, 2.132, 8.139], [9.83, 8.521, 12.04], [4.252, 3.372, 9.388], [3.798, 1.894, 8.856], [8.057, 0.385, 11.003], [10.004, 8.026, 13.62], [1.818, 5.341, 12.492], [9.154, 0.938, 20.549], [5.23, 9.775, 21.25], [1.363, 6.3, 15.752], [3.956, 2.632, 22.448], [5.429, 6.096, 20.938], [0.787, 2.549, 19.038], [10.397, 10.258, 18.472], [2.22, 4.232, 18.842], [10.419, 1.593, 13.312], [0.526, 5.529, 18.609], [9.942, 5.32, 14.515], [2.85, 7.658, 22.194], [2.496, 9.411, 18.494], [1.062, 4.308, 20.755], [5.323, 2.562, 20.907], [7.784, 0.896, 22.086], [0.392, 6.305, 20.737], [7.567, 9.276, 19.55], [4.773, 9.07, 14.432], [10.142, 1.826, 17.564], [2.61, 4.311, 22.057], [3.411, 9.613, 22.643], [8.906, 3.728, 20.265], [7.369, 6.457, 19.999], [10.491, 2.507, 21.014], [6.072, 10.138, 15.372], [6.029, 8.044, 21.739], [6.878, 5.883, 22.435], [3.816, 4.216, 20.412], [6.344, 4.281, 20.53], [3.607, 7.762, 16.381], [8.744, 9.417, 22.048], [1.155, 8.253, 21.285], [1.073, 6.602, 13.786], [1.804, 0.77, 16.969], [6.68, 0.269, 18.461], [7.614, 7.672, 18.402], [8.005, 7.517, 21.609], [9.556, 7.731, 20.03], [9.152, 2.566, 22.567], [7.862, 9.827, 14.447], [1.479, 2.641, 22.62], [1.58, 6.067, 22.498], [1.134, 0.65, 21.079], [8.26, 3.205, 14.066], [10.267, 5.394, 16.704], [8.145, 1.582, 18.018], [3.067, 5.972, 18.604], [10.241, 9.746, 20.486], [3.883, 7.686, 20.536], [9.911, 0.772, 15.678], [8.415, 1.188, 13.847], [6.167, 10.453, 22.825], [6.134, 3.582, 14.859], [8.981, 6.964, 17.009], [5.888, 3.856, 16.853], [7.222, 9.325, 16.96], [3.86, 7.782, 18.317], [3.497, 0.646, 18.27], [5.728, 7.093, 18.296], [7.916, 4.209, 21.933], [4.955, 9.7, 19.087], [6.447, 0.834, 20.521], [0.937, 8.8, 16.385], [4.188, 2.903, 14.756], [6.677, 2.648, 22.416], [9.308, 5.942, 21.945], [3.833, 0.836, 20.572], [4.035, 5.924, 22.456], [1.252, 1.556, 15.097], [2.709, 1.032, 22.218], [5.605, 2.258, 18.82], [9.134, 9.986, 11.893], [3.362, 2.834, 17.934], [5.428, 3.049, 11.756], [4.13, 7.599, 14.819], [1.208, 9.789, 17.571], [2.098, 2.605, 13.14], [6.633, 1.547, 14.929], [5.044, 0.495, 16.968], [3.382, 9.433, 13.672], [2.455, 8.024, 14.238], [0.834, 3.107, 16.187], [4.871, 3.036, 17.645], [5.749, 4.207, 12.864], [2.085, 7.844, 15.871], [6.598, 6.639, 12.031], [7.478, 3.676, 18.483], [9.399, 8.905, 15.751]]}, "structure_after_r2SCAN": {"cell_angstrom": [10.5, 10.5, 28.0], "elements": "O O O Si O O O Si Si Si O O O O Si O O O O O O O O O O Si Si O O O Si Si O Si O O Si O O O Si Si Si O Si O O Si O O O O O O O O Si O Si O O Si Si O Si O Si Si O Si O O O Hf O O Hf O O Hf O O O Hf O O Hf Hf Hf O O Hf Hf O O O Hf Hf O O O O O O O Hf O Hf Hf Hf O O O O O O O Hf O O Hf O O Hf O Hf O O O Hf Hf O Hf O O O O O O O O Hf Hf O O O Be Be Be O O O Be O O Be O Be O Y Y", "tags": "10011101101011011000001010011010111000100000101001110010001011000011011122122111111212222111221121222212211112121222111122112111111121211222212111111111111111111", "positions_angstrom": [[7.319, 5.2, 14.657], [8.244, 7.063, 5.175], [1.873, 1.411, 6.994], [3.676, 1.843, 13.462], [8.933, 7.451, 11.158], [2.234, 6.319, 10.176], [1.326, 9.439, 7.263], [8.541, 4.692, 13.739], [9.852, 2.634, 9.637], [7.905, 9.722, 8.47], [7.299, 1.084, 12.183], [9.821, 8.393, 6.453], [4.252, 5.841, 11.587], [3.024, 0.46, 14.158], [4.308, 3.884, 6.383], [0.865, 8.494, 11.513], [5.62, 3.305, 10.227], [9.495, 9.501, 8.8], [7.973, 9.884, 5.259], [5.726, 4.216, 5.66], [7.394, 2.097, 5.527], [3.8, 10.243, 7.488], [9.196, 3.54, 17.086], [7.485, 3.846, 7.576], [7.605, 5.834, 9.609], [7.238, 3.66, 5.964], [0.405, 1.994, 6.743], [0.478, 2.783, 10.823], [8.627, 5.045, 12.144], [1.698, 5.361, 7.73], [2.841, 5.238, 11.173], [2.68, 9.256, 8.111], [3.067, 3.867, 10.354], [2.105, 9.555, 11.201], [8.831, 1.528, 10.201], [7.784, 0.582, 7.589], [1.443, 4.853, 6.199], [3.001, 4.612, 5.689], [4.636, 1.772, 12.228], [8.394, 4.509, 5.185], [8.338, 4.94, 8.434], [3.43, 1.327, 7.384], [1.965, 6.646, 8.669], [0.536, 7.417, 8.726], [5.381, 5.733, 12.717], [4.382, 4.26, 7.987], [9.348, 4.133, 9.418], [0.031, 8.687, 7.856], [7.431, 8.528, 7.432], [2.388, 9.613, 9.634], [4.815, 6.192, 14.134], [3.359, 9.253, 12.08], [0.649, 3.451, 6.106], [0.347, 5.81, 5.396], [7.241, 9.932, 9.932], [4.195, 2.248, 6.296], [9.213, 5.822, 5.711], [9.158, 5.789, 7.338], [7.914, 6.18, 11.181], [9.852, 1.128, 5.863], [1.475, 0.512, 11.504], [1.012, 1.91, 12.058], [8.248, 0.815, 6.036], [3.086, 7.684, 8.05], [8.273, 8.459, 6.016], [10.147, 2.132, 8.139], [9.827, 8.477, 12.0], [4.288, 3.354, 9.363], [3.798, 1.894, 8.856], [8.065, 0.362, 10.983], [10.014, 7.918, 13.556], [1.828, 5.218, 12.438], [9.172, 0.648, 20.396], [5.249, 9.485, 21.096], [1.392, 6.126, 15.649], [3.975, 2.342, 22.294], [5.448, 5.806, 20.784], [0.825, 2.253, 18.918], [10.396, 9.999, 18.312], [2.233, 3.951, 18.658], [10.457, 1.62, 13.288], [0.528, 5.254, 18.485], [9.962, 5.157, 14.403], [2.868, 7.368, 22.04], [2.501, 9.171, 18.365], [1.08, 4.018, 20.601], [5.342, 2.272, 20.754], [7.802, 0.606, 21.932], [0.411, 6.015, 20.584], [7.581, 8.979, 19.42], [4.8, 8.909, 14.323], [10.146, 1.581, 17.453], [2.628, 4.021, 21.903], [3.429, 9.323, 22.489], [8.925, 3.435, 20.118], [7.402, 6.16, 19.842], [10.51, 2.216, 20.861], [6.128, 9.96, 15.235], [6.048, 7.754, 21.586], [6.897, 5.593, 22.281], [3.834, 3.926, 20.258], [6.363, 3.991, 20.377], [3.624, 7.57, 16.266], [8.762, 9.127, 21.894], [1.174, 7.963, 21.131], [1.076, 6.48, 13.704], [1.817, 0.567, 16.848], [6.714, -0.008, 18.324], [7.626, 7.392, 18.25], [8.023, 7.227, 21.455], [9.577, 7.452, 19.879], [9.171, 2.275, 22.413], [7.93, 9.695, 14.368], [1.497, 2.351, 22.466], [1.599, 5.777, 22.345], [1.152, 0.36, 20.925], [8.251, 3.092, 13.956], [10.316, 5.146, 16.561], [8.171, 1.317, 17.897], [3.058, 5.712, 18.47], [10.26, 9.456, 20.332], [3.902, 7.396, 20.382], [9.987, 0.658, 15.563], [8.473, 1.071, 13.786], [6.186, 10.162, 22.672], [6.167, 3.435, 14.773], [9.032, 6.73, 16.882], [5.9, 3.645, 16.769], [7.241, 9.07, 16.828], [3.874, 7.523, 18.192], [3.529, 0.39, 18.134], [5.732, 6.814, 18.19], [7.934, 3.919, 21.779], [4.982, 9.418, 18.936], [6.465, 0.544, 20.367], [0.967, 8.612, 16.248], [4.231, 2.74, 14.687], [6.696, 2.358, 22.262], [9.327, 5.652, 21.791], [3.852, 0.546, 20.418], [4.053, 5.634, 22.303], [1.336, 1.495, 15.028], [2.728, 0.742, 22.064], [5.641, 1.966, 18.674], [9.154, 9.966, 11.894], [3.407, 2.546, 17.808], [5.472, 2.948, 11.686], [4.149, 7.447, 14.725], [1.235, 9.576, 17.436], [2.169, 2.528, 13.086], [6.694, 1.394, 14.882], [5.074, 0.246, 16.834], [3.405, 9.292, 13.59], [2.482, 7.872, 14.133], [0.965, 3.032, 16.188], [4.907, 2.754, 17.509], [5.761, 4.1, 12.796], [2.107, 7.657, 15.757], [6.604, 6.576, 12.035], [7.497, 3.42, 18.337], [9.421, 8.721, 15.679]]}, "run_times": ["melt and quench of 2 cells with the learned potential PET-MAD, 64 runs (161 atoms): 2,073 to 7,025 s each on 4 vCPUs (AMD EPYC, Intel Xeon).", "r²SCAN relaxation, 128 runs (161 atoms): 112 to 794 s each on 16 vCPUs (AMD EPYC, Intel Xeon).", "HSE06 single point, 4 runs (161 atoms): 350 to 705 s each on 16 vCPUs (AMD EPYC, Intel Xeon)."]}